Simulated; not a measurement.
{"formula": "Ag5IO6", "space_group": "R-3c", "property": "relaxed structure and ground state", "method": {"name": "PBE", "program": "VASP 6.6.1", "in_general": "The crystal is relaxed with density functional theory in VASP, a plane-wave PAW code, using PBE, a GGA functional, with spin. DFT starts from a learned potential's guess (PET-MAD or PET-OMat) where that lies near the starting structure, and from the starting structure too where the guess goes far. A few collinear magnetic orders are tried wherever a moment survives, and the relaxation keeps the starting symmetry unless such an order lowers it. All this is at 0 K, for perfectly ordered crystals, without zero-point energy, spin–orbit coupling, a Hubbard U or long-range dispersion forces. VASP gives the energies, forces and stresses, and our own optimiser moves the atoms and the cell, with the stress corrected for the finite cutoff."}, "values": {"volume_Å3_per_atom": 14.25, "density_g_per_cm3": 7.4, "formation_energy_eV_per_atom": -0.146, "band_gap_eV": 0.11, "least_direct_gap_eV": 0.13, "magnetic_order": "none"}, "structure": {"cell": {"a": 5.998, "c": 32.925}, "sites": [["Ag", "12c", 0, 0, 0.1482], ["Ag", "18e", 0.2958, 0, 0.25], ["I", "6b", 0, 0, 0], ["O", "36f", 0.0598, 0.2907, 0.4666]], "relaxed_in": "PBE", "starting_structure": "a measured one from the Crystallography Open Database", "before_relaxation": {"space_group": "R-3c", "cell": {"a": 5.937, "c": 32.147}, "sites": [["Ag", "12c", 0, 0, 0.1555], ["Ag", "18e", 0.3046, 0, 0.25], ["I", "6b", 0, 0, 0], ["O", "36f", 0.033, 0.2779, 0.4659]]}}, "measured": ["Measured at an unlisted temperature: a = 5.937 Å and c = 32.147 Å (Kovalevskiy and Jansen, Zeitschrift für anorganische und allgemeine Chemie, 2006; COD 1509923). The relaxed volume is 4.5% larger. In the measured cell, the relaxed fractional coordinates put every atom within 0.24 Å of its measured place."], "notes_on_the_results": {"notes": ["Relaxed Ag₅IO₆: space group R-3c, 24 atoms in the primitive cell, 14.25 Å³ per atom, 7.40 g/cm³", "Neighbours: Ag1 has 6 O (3 at 2.54 and 3 at 2.64 Å) and 3 Ag at 3.01 Å. Ag2 has 6 O (2 at 2.20, 2 at 2.85 and 2 at 2.86 Å, the nearest two 162° apart) and 4 Ag (2 at 3.01 and 2 at 3.07 Å). I has 6 O at 1.94 Å [IO₆ octahedron]. O has 1 I at 1.94 Å and 5 Ag (1 at 2.20 and 4 at 2.54 to 2.86 Å).", "DFT ends in this structure both from the starting structure and from a learned potential's guess.", "Formation energy: −0.146 eV per atom, from fcc Ag (space group Fm-3m), solid I₂ (space group Cmce) and O₂ molecules.", "Magnetism: no moments. No lower state came from starting with parallel or opposed spins.", "Band gap (PBE): 0.11 eV, indirect, from a point near k = (0, 0.39, 0.25) to Γ. The least direct gap is 0.13 eV, at Γ. Here k is in the reciprocal axes of the conventional cell."]}, "run_times": {"this_calculation": ["VASP, PBE single point, 7 runs (24 atoms): from 59 s (64 k-points) to 2.9 min (32 k-points, spin-polarised, light settings) on 32 vCPUs, summing to 12 min.", "The learned potential PET-OMat, finite-difference Hessian to precondition DFT's relaxation, 2 runs (24 atoms): 9 to 10 s each on 4 vCPUs.", "VASP, PBE relaxation, 2 runs (24 atoms): 6.2 min (64 k-points, 5 steps) and 8.7 min (32 k-points, 7 steps) on 32 vCPUs (AMD EPYC).", "VASP, PBE single point with band energies (24 atoms, 64 k-points, bands at 71 k-points): 5.2 min on 32 vCPUs (AMD EPYC).", "Together these used 17 vCPU-hours."]}}